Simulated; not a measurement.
{"material": "α-In₂Se₃-type In₂S₃ (fourfold side up) on α-In₂Se₃-type In₂S₃ (fourfold side down), antiparallel, under a vertical pressure of 2 GPa", "series": ["α-In₂Se₃-type In₂S₃ (fourfold side up) on α-In₂Se₃-type In₂S₃ (fourfold side down), antiparallel: the vertical pressure changes"], "method": "Plane-wave PAW DFT in VASP, with static nuclei and a dipole correction, for a free-standing stack. It's relaxed in r²SCAN+rVV10 at 380 eV and 12×12 k-points, and again in each of rev-vdW-DF2, optB86b-vdW and LDA, on that method's own lattice. The lattice is the lone layer's. HSE06-D3(BJ) gives single points on the r²SCAN+rVV10 structures, at 350 eV and 6×6 k-points. Levels are generalised Kohn–Sham ones, on the mesh and the lines of symmetry, or for HSE06 on its mesh and at the main method's edges and valleys. Spin–orbit coupling is left out unless it's named, and starts with spin were tried in r²SCAN+rVV10. Each layer's type of structure is assumed, and it may never have been made in that form. The whole upper layer is shifted along the cell's long diagonal, and at each shift only its mean place in the plane is held. Each stacking keeps its symmetry, which in the hollows is threefold. Barriers and stresses are read from a Fourier series through those energies and slopes. The pressure is a constant force on the outermost atoms, whose work the energies include. Real bilayers switch by moving their walls, so the barrier gives no coercive field. The FFT grids are set by hand, so that compared runs share them, and VASP warns wherever one is under its accurate size.", "definitions": "In the eclipsed stacking the facing anions lie over each other, and the hollow ones are a third and two thirds of the cell's long diagonal from it. A stacking's letters are its planes' sites from the bottom, with capitals for the anions and a space between layers. Two layers are parallel if the sites run the same way from the first plane of each to its second. The binding energy is against the layers alone on the same lattice, per area of one interface, and a spacing is between the facing planes of atoms. The potential's step is the electrostatic potential in the vacuum above less that below, and so is positive where the dipole points up. An electron's vacuum level is that much higher below than above. The polarisation is the dipole per area, which is ε₀ times the step. The moved electrons are those that cross the middle of a gap as the layers are put together.", "known_errors": ["Against measurements, r²SCAN+rVV10's mean absolute error, as a share of their mean, is 16% for the steps of BN's and four dichalcogenides' parallel stacks of 2 to 6 layers (chiefly Wang et al., arXiv:2108.07659, and Cao et al., arXiv:2407.20303; 14 values, mostly too low; 18% in changes between like cases, with 13 of 16 the right way; mark met); 2.8% for a BN bilayer's steps up to 1.7 GPa (arXiv:2609.30491; 5 values, mostly too high; 13% in changes between like cases, with 10 of 10 the right way; mark met); 6% for the splittings at K between the layers of WSe₂ (2 values; 36% in changes between like cases, with 1 of 1 the right way; mark met); 7% for bilayers' shear modes (10 values, mostly too low; 29% in changes between like cases, with 4 of 4 the right way; mark met); 6% for their breathing modes (7 values, mostly too low; 48% in changes between like cases, with 5 of 5 the right way; mark met); 51% for a shear wall's width in WS₂ (Weston et al., arXiv:1911.12664, who don't define it; 1 value, too high; mark missed); 0.3% for hexagonal layers' lattice constants, against their bulk crystals' (11 values, mostly too high; 2.2% in changes between like cases, with 53 of 53 the right way; mark met); 1.6% for the distances between layers' middles, against their bulk crystals' (13 values, mostly too high; 3.4% in changes between like cases, with 67 of 67 the right way; mark met). The marks are our own, and were set beforehand.", "Barriers and binding energies weren't checked against measurements. In an early sample of these bilayers, the bridge's energy differs from the RPA's by 6% (40 cases, and 30% at worst) in r²SCAN+rVV10, and by 77% (40 cases, mostly above, and 124% at worst) in HSE06-D3(BJ). Neither the RPA nor HSE06-D3(BJ) has its own spacings, on which that energy depends steeply.", "The LDA has no long-range dispersion. Its binding energies in an early sample of bilayers differ from r²SCAN+rVV10's by 34% (144 cases, mostly below, and 50% at worst).", "In an early sample, Quantum ESPRESSO differs from VASP by 7% (47 cases, mostly below, and at worst −9.9 against +1.9 mV) in the step, and 11% (56 cases, mostly below, and 18% at worst) in the bridge's energy. Each such percentage is the sum of the differences' sizes over the sum of the values'. A later case can differ by more than the sample's worst.", "A Janus layer's own step differs between the codes through Quantum ESPRESSO's potentials, which were made for PBE. In one MoSSe layer its step is 11% under VASP's with PseudoDojo's and 5% over with SG15's, while harder potentials move VASP's by under 2%.", "Band edges and gaps weren't checked against measurements. These methods' gaps, HSE06's included, are usually under a free layer's quasiparticle gap.", "Sliding needn't be the easiest way out of a hollow, since a layer of this type can also change into its β form. "], "doubts": ["Some of these results are doubtful; see the notes after them."], "layers_from_the_bottom": [{"layer": "α-In₂Se₃-type In₂S₃ (fourfold side down)", "structure": "of α-In₂Se₃'s type", "r²SCAN+rVV10": {"own_lattice_constant_A": 3.868, "strain_percent": 0.0, "size_of_its_own_step_V": 1.64}}, {"layer": "α-In₂Se₃-type In₂S₃ (fourfold side up)", "structure": "of α-In₂Se₃'s type", "r²SCAN+rVV10": {"own_lattice_constant_A": 3.868, "strain_percent": 0.0, "size_of_its_own_step_V": 1.64}}], "symmetry": "The two hollow stackings are each other's mirror images, with the same energy and opposite dipoles. So only the first is listed, and the bridge and the eclipsed stacking have no vertical dipole.", "lattice_constant_A": {"r²SCAN+rVV10": 3.868, "rev-vdW-DF2": 3.891, "optB86b-vdW": 3.882, "LDA": 3.824}, "stackings": {"first hollow": {"sites": "AbBcA BaCcB", "spacing_A": {"r²SCAN+rVV10": 2.718, "rev-vdW-DF2": 2.622, "optB86b-vdW": 2.625, "LDA": 2.519}, "potential's_step_mV": {"r²SCAN+rVV10": 2.0, "rev-vdW-DF2": 20.3, "optB86b-vdW": 18.7, "LDA": 30.6, "HSE06-D3(BJ)": -8.2}, "upward_force_left_on_the_upper_layer_eV_per_A_per_cell": {"HSE06-D3(BJ)": -0.108}, "electrons_moved_up_1e12_per_cm2": {"r²SCAN+rVV10": [-0.68]}, "rise_of_the_mean_potential_at_the_atoms_between_the_layers_mV": {"r²SCAN+rVV10": 1.2, "rev-vdW-DF2": 19.7, "rev-vdW-DF2 with spin–orbit coupling": 20.0, "optB86b-vdW": 18.1, "LDA": 29.8, "HSE06": -9.4}, "shear_mode_of_rigid_layers_per_cm": {"r²SCAN+rVV10": 21.3, "rev-vdW-DF2": 21.7, "optB86b-vdW": 21.8, "LDA": 22.9}, "breathing_mode_of_rigid_layers_per_cm": {"r²SCAN+rVV10": 36.8, "rev-vdW-DF2": 37.0, "optB86b-vdW": 37.0, "LDA": 38.8}, "gap_eV": {"r²SCAN+rVV10": 1.257, "rev-vdW-DF2": 0.709, "rev-vdW-DF2 with spin–orbit coupling": 0.707, "optB86b-vdW": 0.761, "LDA": 0.68, "HSE06": 1.735}, "valence_and_conduction_edges_against_the_vacuum_above_eV": {"r²SCAN+rVV10": [-5.466, -4.209], "rev-vdW-DF2": [-5.431, -4.722], "rev-vdW-DF2 with spin–orbit coupling": [-5.427, -4.72], "optB86b-vdW": [-5.397, -4.636], "LDA": [-5.262, -4.582], "HSE06": [-5.77, -4.034]}, "their_places": {"r²SCAN+rVV10": ["0.39 of the way from Γ to K, with 50% and 50% on the layers from the bottom", "Γ, with 52% and 48% on the layers from the bottom"], "rev-vdW-DF2 with spin–orbit coupling": ["0.41 of the way from Γ to K, with 50% and 50% on the layers from the bottom", "Γ, with 50% and 50% on the layers from the bottom"], "HSE06": ["0.39 of the way from Γ to K, with 50% and 50% on the layers from the bottom", "Γ, with 54% and 46% on the layers from the bottom"]}}, "bridge": {"sites": "midway between the hollows", "energy_over_the_first_hollow_meV_per_cell": {"r²SCAN+rVV10": 43.04, "LDA": 45.61, "HSE06-D3(BJ)": 52.87}, "spacing_A": {"r²SCAN+rVV10": 2.845, "LDA": 2.658}, "upward_force_left_on_the_upper_layer_eV_per_A_per_cell": {"HSE06-D3(BJ)": -0.102}}, "eclipsed": {"sites": "AbBcA AcBbA", "energy_over_the_first_hollow_meV_per_cell": {"r²SCAN+rVV10": 215.71, "optB86b-vdW": 225.88, "LDA": 216.15, "HSE06-D3(BJ)": 261.13}, "spacing_A": {"r²SCAN+rVV10": 3.445, "rev-vdW-DF2": 3.377, "optB86b-vdW": 3.376, "LDA": 3.316}, "upward_force_left_on_the_upper_layer_eV_per_A_per_cell": {"HSE06-D3(BJ)": -0.097}}}, "sliding_between_the_hollows": {"change_in_the_step_from_the_first_to_the_second_mV": {"r²SCAN+rVV10": -4.1, "rev-vdW-DF2": -40.6, "optB86b-vdW": -37.3, "LDA": -61.2, "HSE06-D3(BJ)": 16.4}, "half_the_change_in_polarisation_pC_per_m": {"r²SCAN+rVV10": 0.018, "rev-vdW-DF2": 0.18, "optB86b-vdW": 0.165, "LDA": 0.271, "HSE06-D3(BJ)": 0.072}, "methods_agree_on_that_change's_sign": "no"}, "r²SCAN+rVV10_along_the_long_diagonal": {"shift_from_the_eclipsed_stacking_A": [0.0, 2.233, 3.349], "energy_meV_per_cell": [215.71, 0.0, 43.04], "spacing_A": [3.445, 2.718, 2.845], "potential's_step_mV": [0.0, 2.0, 0.0]}, "r²SCAN+rVV10_structure_in_the_first_hollow": {"cell_A": [[3.3495, -1.9338, 0.0], [3.3495, 1.9338, 0.0], [0.0, 0.0, 30.0]], "fractional_positions": {"S": "0.0000 0.0000 0.2450; 0.3333 0.3333 0.3616; 0.0000 0.0000 0.4547; 0.3333 0.3333 0.5453; 0.6667 0.6667 0.6384; 0.3333 0.3333 0.7550", "In": "0.3333 0.3333 0.2825; 0.6667 0.6667 0.4152; 0.0000 0.0000 0.5849; 0.6667 0.6667 0.7175"}}, "notes_on_the_results": {"doubts": ["A layer's own planes slip into another stacking at these shifts from the eclipsed one, with these energies a cell over the first hollow: in r²SCAN+rVV10 at 1.1 Å (−83 meV) and 2.8 Å (−80 meV); in rev-vdW-DF2 at 1.1 Å (−91 meV) and 2.8 Å (−181 meV); in optB86b-vdW at 1.1 Å (−107 meV) and 2.8 Å (−214 meV); in LDA at 1.1 Å (−106 meV) and 2.8 Å (−217 meV). Holding its mean place shears it, which can set that off. Those points are left out below, and where one lies between the hollows no barrier, stress or wall is given. In the hollows the layers may keep their form only by symmetry."]}, "run_times": ["r²SCAN+rVV10 relaxation in VASP, 3 runs (5 atoms): 184 to 215 s each on 8 vCPUs (AMD EPYC).", "r²SCAN+rVV10 relaxation in VASP, 15 runs (5 to 10 atoms): 323 to 2,346 s each on 16 vCPUs (AMD EPYC).", "r²SCAN+rVV10 single point and bands in VASP (10 atoms): 310 s on 16 vCPUs (AMD EPYC).", "r²SCAN+rVV10 single points in VASP (10 atoms): 765 s on 16 vCPUs (AMD EPYC).", "rev-vdW-DF2 relaxation in VASP, 6 runs (5 to 10 atoms): 113 to 400 s each on 8 vCPUs (AMD EPYC, Intel Xeon).", "rev-vdW-DF2 relaxation in VASP, 8 runs (10 atoms): 318 to 1,908 s each on 16 vCPUs (AMD EPYC, Intel Xeon).", "rev-vdW-DF2 single point and bands in VASP (10 atoms): 164 s on 16 vCPUs (AMD EPYC).", "rev-vdW-DF2 single point and bands with spin–orbit coupling in VASP (10 atoms): 434 s on 32 vCPUs (AMD EPYC).", "rev-vdW-DF2 single points in VASP (10 atoms): 795 s on 8 vCPUs (AMD EPYC).", "optB86b-vdW relaxation in VASP, 6 runs (5 to 10 atoms): 209 to 480 s each on 8 vCPUs (AMD EPYC, Intel Xeon).", "optB86b-vdW relaxation in VASP, 7 runs (10 atoms): 679 to 1,896 s each on 16 vCPUs (AMD EPYC).", "optB86b-vdW single point and bands in VASP (10 atoms): 194 s on 16 vCPUs (AMD EPYC).", "optB86b-vdW single points in VASP (10 atoms): 679 s on 8 vCPUs (AMD EPYC).", "LDA relaxation in VASP, 6 runs (5 to 10 atoms): 53 to 392 s each on 8 vCPUs (AMD EPYC, Intel Xeon).", "LDA relaxation in VASP, 6 runs (10 atoms): 660 to 1,904 s each on 16 vCPUs (AMD EPYC, Intel Xeon).", "LDA single point and bands in VASP (10 atoms): 323 s on 16 vCPUs (AMD EPYC).", "LDA single points in VASP (10 atoms): 337 s on 8 vCPUs (AMD EPYC).", "HSE06-D3(BJ) single point in VASP, 3 runs (10 atoms): 1,088 to 1,888 s each on 32 vCPUs (AMD EPYC).", "r²SCAN+rVV10 single points with spin in VASP (10 atoms): 786 s on 16 vCPUs (AMD EPYC).", "r²SCAN+rVV10 single points of the layers, together and alone, in VASP (10 atoms): 278 s on 16 vCPUs (AMD EPYC)."]}